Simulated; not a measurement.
{"fragment": "HfH(NH2)Cl2", "formula": "HfH3NCl2", "face": "HfN(100)", "about": "Part of a network of reactions for the thermal atomic layer deposition of HfN on itself. The slab was cut from the crystal at rev-vdW-DF2's lattice (a = 4.529 Å), and is 6.9 Å thick, with its lowest 50% of atoms held and Hf and N outermost. In rev-vdW-DF2 it had the lowest surface energy of 6 endings with the film's own formula, of 6 low-index faces that aren't polar, each in its smallest cell. In rev-vdW-DF2's tests of this slab with Cl, CO and an adatom, a finer k-mesh than the energies' moved an energy of adsorption by up to 0.02 eV (1.1%), a wider cell (where the site was the same) by 0.01 eV (0.6%), and more held layers by 0.07 eV (3.0%), where the percentages are of those energies' mean size. Its low work function can bring the program's warning of density in the vacuum, but 7.5 Å more vacuum moved the energies of NH₃, NH₂ and Br by at most 0.001 eV (0.1% of their binding). Vibrations are taken on a rigid slab, so by the reduced mass the stretch of a bond to one of its N, other than H's, can be a quarter or more too low.", "method": "Plane-wave PAW DFT. rev-vdW-DF2 made the structures and vibrations, from starts that learned potentials proposed, and r²SCAN+rVV10, optB88-vdW and RPBE are single points on those structures. optB88-vdW is close kin to rev-vdW-DF2, so their agreement shows little, and RPBE has no dispersion, so it binds large fragments too weakly. A star marks what is adsorbed. Each fragment is alone in its cell on a clean face, where a film that grows is crowded and rough. Energies are electronic, with no zero-point energy unless they say so. The slab is Hf40N40, with its lowest 40 atoms held, in a cell of 1.03 nm² by 25 Å, with a dipole correction. Its k-mesh is 2×2 shifted for structures and 3×3 for energies, which are extrapolated from a Gaussian smearing of 0.2 eV. Each energy had a search for lower electronic states. rev-vdW-DF2's also tested for a magnet, and the other methods have spin only where it found one. Free molecules and solids were relaxed in rev-vdW-DF2 too, in cells and meshes of their own, and each method has one cutoff for them and the slab. Atoms count as bonded within 1.22 times the sum of their covalent radii plus 0.1 Å, and hollows of different stacking aren't told apart. Wavenumbers are with the slab held still, so by the reduced mass the stretch of a bond to one of its atoms is too low, by up to about half where that atom is much the lighter.", "search": "The learned potential PET-MAD relaxed 112 starts, which were made by docking it at random sites. It then tried 64 changes to the lowest. Another learned potential relaxed 144 more starts. DFT relaxed 2 of the proposed structures.", "known_errors": ["Against 9 binding energies of H, O and small molecules on Ru, Rh and Ir, derived from measurements, the mean absolute error was 0.33 eV (29% of the mean size) in rev-vdW-DF2, 0.49 (43%) in r²SCAN+rVV10, 0.33 (29%) in optB88-vdW and 0.29 (25%) in RPBE. In rev-vdW-DF2, all of them were too strong. RPBE's error is mostly that of NH₃ and two alkanes, which it binds too weakly or not at all. In rev-vdW-DF2, 7 differences between them of over 0.2 eV (0.61 on average) were 25% off, and 100% had the right sign. So rev-vdW-DF2 missed our pass mark (0.2 eV and 25%, with differences under 50% off and 85% right in sign). Trends between faces are barely tested. No measured case had a halogen, a precursor or a large ligand, or was on Mo or a compound.", "In all 26 whole reactions that were checked against tabulated enthalpies (of metal halides, carbonyls and RuO₄), all four methods put the way from the gaseous precursor to the film too far uphill, by a mean 1.6 to 1.9 eV a molecule (47% to 57% of the mean size). Their spread doesn't show this error, and how it's shared among the steps is unknown.", "A random 75 early fragments were searched again, about three times as hard and from another seed. In rev-vdW-DF2 that found a state over 0.1 eV lower (3% of a mean formation energy) in 6 of them, by at most 0.8 eV. The larger ones among them had had about 50 to 65 starts on PET-MAD, where later ones have 112."], "first_starts_that_became_something_else_on_PET-MAD": {"HfH(NH2)Cl* + Cl*": 1}, "formation_energy_eV": {"reaction": "Hf(solid) + 2 HCl(g) + NH3(g) → HfH(NH2)Cl2* + H2(g)", "rev-vdW-DF2": -7.35, "r²SCAN+rVV10": -8.1, "optB88-vdW": -7.71, "RPBE": -5.83, "range": "2.27 eV, 31% of their mean size (0.75 eV without RPBE)", "signs": "agree"}, "in_rev-vdW-DF2": {"bonded": "Hf to 4 Hf and 1 N; Cl to 1 Hf (×2); H to 1 Hf; N to 1 Hf", "bonds_to_the_slab_Å": {"Hf1–N(s)": [2.08], "Hf1–Hf(s)": [3.11, 3.13, 3.13, 3.13], "Cl2–Hf(s)": [2.66], "Cl3–Hf(s)": [2.65], "H4–Hf(s)": [2.05], "N5–Hf(s)": [2.31]}, "own_bonds_Å": {"Hf1–Cl2": 2.5, "Hf1–Cl3": 2.53, "Hf1–H4": 1.97, "Hf1–N5": 2.18, "N5–H6": 1.02, "N5–H7": 1.02}, "bader_charge_e": -0.82, "bader_charges_e": {"Hf1": 1.89, "Cl2": -0.72, "Cl3": -0.73, "H4": -0.62, "N5": -1.33, "H6": 0.34, "H7": 0.35}, "work_function_eV": {"clean": 2.87, "with_it": 3.15}, "d_band_centre_of_the_bonded_atoms_when_clean_eV": 1.44, "largest_move_of_a_slab_atom_Å": 0.14, "wavenumbers_cm-1": "68 74 88 108 156 164 168 179 260 275 325 477 515 589 638 659 1070 1368 1480 3347 3423", "structure_Å": "Hf1 0.00 0.00 2.08; Cl2 1.01 2.23 2.61; Cl3 2.16 -1.19 2.62; H4 -1.78 0.83 1.99; N5 -1.04 -1.90 2.29; H6 -2.00 -1.88 2.64; H7 -0.55 -2.66 2.77; Hf(s) 1.02 2.06 -0.04; Hf(s) 2.05 -1.04 -0.02; Hf(s) -2.08 1.02 -0.03; Hf(s) -1.05 -2.08 -0.01; N(s) -0.02 -0.01 0.00"}, "run_times": ["a search for a fragment's poses with the learned potential PET-MAD (87 atoms): 500 s on 16 vCPUs (AMD EPYC).", "relaxations with a learned potential, and not DFT (87 atoms): 24 s on one shared H100.", "rev-vdW-DF2 relaxation of a slab, 3 runs (80 to 87 atoms): 41 to 526 s each on 16 vCPUs (AMD EPYC, Intel Xeon).", "rev-vdW-DF2 single point on a slab, with a search for lower electronic states, 3 runs (80 to 87 atoms): 50 to 1,110 s each on 16 vCPUs (AMD EPYC, Intel Xeon).", "r²SCAN+rVV10 single point on a slab, with a search for lower electronic states, 2 runs (80 to 87 atoms): 185 to 262 s each on 16 vCPUs (AMD EPYC).", "optB88-vdW single point on a slab, with a search for lower electronic states, 2 runs (80 to 87 atoms): 68 to 89 s each on 16 vCPUs (AMD EPYC).", "RPBE single point on a slab, with a search for lower electronic states, 2 runs (80 to 87 atoms): 60 to 107 s each on 16 vCPUs (AMD EPYC).", "rev-vdW-DF2 force constants of an adsorbate by finite differences in the DFT code, 2 runs (87 atoms): 337 to 376 s each on 16 vCPUs (AMD EPYC)."]}